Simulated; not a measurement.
{"formula": "RuPS", "space_group": "P2_1/c", "property": "lattice thermal conductivity", "of": {"temperature_K": 600}, "method": {"name": "the phonons' Boltzmann equation with three-phonon, four-phonon and isotope scattering, and wave-like tunnelling between branches, on forces from r²SCAN", "program": "The DFT code, phono3py 4.13 and FourPhonon 1.3, with our own scripts for the force constants", "known_error": "In our test of r²SCAN near 300 K on 44 crystals that are bonded in three dimensions, it lay typically 13% above single crystals' measured values and 50% above polycrystals', and one in ten was off by a factor of 2."}, "notes": ["The crystal is taken as perfectly ordered, and any mixing of its elements on one kind of site, as in a solid solution, would usually lower the conductivity, and greatly if their masses differ widely.", "The conductivity is a mean over directions, for the perfect lattice as it is at 0 K, whether or not that survives to this temperature.", "The force constants were fitted to the forces in 118 randomly displaced supercells, with Born charges found by perturbation theory with r²SCAN.", "The strongest bonds set the cubic forces' share, which says little of a loosely held atom.", "The carriers' medians are weighted by the heat that each mode carries, and that of the free path needn't be the product of the other two. These medians follow whichever modes still carry the heat, so more scattering can raise them.", "Branches are counted from the lowest at each wavevector.", "The phonons' mesh has 729 wavevectors, and a listed mode's share of the heat is that of all its equivalent wavevectors together. The modes nearest Γ also stand for the longer waves that the mesh misses, so their shares, and those of the lowest frequencies, depend on the mesh.", "Tunnelling between branches is in the conductivity, and is left out of the shares of the heat and of the medians.", "The grains' walls are taken to scatter every phonon. The values by axis within one grain have the bulk crystal's tunnelling.", "Wavevectors q are in the reciprocal axes of the conventional cell."], "caution": "The crystal's structure or ground state is in some doubt; see the notes after the results.", "structure": {"cell": {"a": 5.747, "b": 5.772, "c": 5.812, "beta": 110.7}, "sites": [["Ru", "4e", 0.226, 0.0023, 0.2073], ["P", "4e", 0.3489, 0.1216, 0.6278], ["S", "4e", 0.1646, 0.6211, 0.309]], "relaxed_in": "r²SCAN", "starting_structure": "a calculated one from the Materials Project"}, "values": {"conductivity_W_per_m_K": 18, "conductivity_by_axis_W_per_m_K": {"a": 18, "b": 17, "c": 19}, "principal_conductivities_W_per_m_K": [17, 18, 20], "isotopically_pure_conductivity_W_per_m_K": 19, "conductivity_in_100_nm_grains_W_per_m_K": 12, "conductivity_by_axis_within_one_100_nm_grain_W_per_m_K": {"a": 11, "b": 11, "c": 12}, "frequency_below_which_heat_is_carried_in_100_nm_grains_cm-1": {"50%": 139, "90%": 256}, "percent_of_heat_by_the_lowest_three_branches_in_100_nm_grains": 63, "lattice_thermal_diffusivity_mm2_per_s": 7.0, "isochoric_heat_capacity_MJ_per_m3_K": 2.62, "heat_carriers": {"median_free_path_nm": 46, "median_speed_km_per_s": 4.2, "median_lifetime_ps": 9.9, "percent_of_heat_capacity_that_carries_half_the_heat": 2.0}, "frequency_below_which_heat_is_carried_cm-1": {"50%": 113, "90%": 223}, "percent_of_heat_by_frequency_cm-1": {"0 to 50": 13, "50 to 100": 28, "100 to 150": 28, "150 to 200": 17, "200 to 250": 7, "250 to 300": 4, "over 300": 4}, "percent_of_heat_by_branch": {"1": 29, "2": 21, "3": 24, "4": 5, "5": 4, "6": 2, "7 to 36": 14}, "modes_that_carry_the_most_heat": [{"branch": 3, "at": "q = (0, 0, 1/9)", "equivalent_wavevectors": 2, "frequency_cm-1": 54, "speed_km_per_s": 7.9, "lifetime_ps": 40, "percent_of_heat": 1.6}, {"branch": 3, "at": "q = (1/9, 0, −1/9)", "equivalent_wavevectors": 2, "frequency_cm-1": 58, "speed_km_per_s": 7.3, "lifetime_ps": 45, "percent_of_heat": 1.6}, {"branch": 1, "at": "q = (0, 1/9, 0)", "equivalent_wavevectors": 2, "frequency_cm-1": 25, "speed_km_per_s": 4.0, "lifetime_ps": 160, "percent_of_heat": 1.5}, {"branch": 1, "at": "q = (1/9, 0, 0)", "equivalent_wavevectors": 2, "frequency_cm-1": 28, "speed_km_per_s": 4.2, "lifetime_ps": 130, "percent_of_heat": 1.5}, {"branch": 3, "at": "q = (1/9, 0, 0)", "equivalent_wavevectors": 2, "frequency_cm-1": 54, "speed_km_per_s": 7.7, "lifetime_ps": 33, "percent_of_heat": 1.3}, {"branch": 1, "at": "q = (0, 0, 1/9)", "equivalent_wavevectors": 2, "frequency_cm-1": 29, "speed_km_per_s": 4.4, "lifetime_ps": 100, "percent_of_heat": 1.2}, {"branch": 3, "at": "q = (0, 1/9, 1/9)", "equivalent_wavevectors": 4, "frequency_cm-1": 71, "speed_km_per_s": 7.4, "lifetime_ps": 18, "percent_of_heat": 1.1}, {"branch": 3, "at": "q = (1/9, 1/9, 0)", "equivalent_wavevectors": 4, "frequency_cm-1": 70, "speed_km_per_s": 7.3, "lifetime_ps": 18, "percent_of_heat": 1.0}], "heat_capacity_weighted_anharmonic_linewidth_percent_of_frequency": 0.56, "cubic_forces_at_classical_thermal_displacements_percent_of_harmonic": 14, "four_phonon_percent_of_heat_carrying_phonons_scattering": 3, "tunnelling_percent_of_conductivity": 1}, "ground_state": {"method": "r²SCAN", "program": "dft", "energy_above_hull_meV_per_atom": 92, "magnetic_order": "none"}, "notes_on_the_results": {"notes": ["The direction of the lowest principal value lies along b.", "The conductivity would be 4% higher without four-phonon scattering, and unchanged in the relaxation-time approximation.", "Our own correction for the longest sound waves, which phono3py's mesh samples poorly, gives 9% of the conductivity.", "By the fitted force constants, the lowest optical mode at Γ is 175 cm⁻¹, moving the atoms mostly along a, with 65% of its kinetic energy on Ru, 21% on S and 14% on P; and the lowest mode of the waves that double the cell, at q = (1/2, 0, 0), is 105 cm⁻¹, moving the atoms mostly along c, with 63% of its kinetic energy on Ru, 22% on S and 15% on P.", "A separate calculation of its harmonic spectrum, by frozen waves, found no imaginary mode at its own wavevectors.", "The remaining notes are on the crystal's structure and ground state.", "The crystal lies 92 meV per atom above another structure of this formula, one from our own calculations in space group P2_1/c too but with its atoms arranged differently.", "At its size, the gap in r²SCAN is typically 20 to 40% too narrow, by our tests, and can be under half the real one."]}, "run_times": {"this_property": ["Drawing of randomly displaced supercells: 2 s on 4 vCPUs (AMD EPYC).", "r²SCAN single point, 96 runs: from 8 s (48 atoms, 2×2×2 k-mesh) to 22 s (60 atoms, 9 k-points) on 16 vCPUs, summing to 21 min.", "r²SCAN single point, 26 runs: from 12 s (36 atoms, 9 k-points) to 23 s (36 atoms, 12 k-points) on 4 vCPUs (AMD EPYC), summing to 7.7 min.", "r²SCAN DFPT permittivity and Born charges with their ground state (12 atoms, 150 k-points, further k-points of its own for the field's response): 31 s on 16 vCPUs (AMD EPYC).", "phono3py and FourPhonon, phonon Boltzmann transport with three-phonon scattering and randomly sampled four-phonon processes, after a fit of force constants to given forces (12 atoms, 729 three-phonon q-points): 8.3 min on 16 vCPUs (Intel Xeon).", "Together these used 8.4 vCPU-hours."]}}